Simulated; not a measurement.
{"material": "amorphous SiO₂/largely crystalline HfO₂ with an oxide layer of Ta, at 10.9×10¹⁴ cations/cm²", "family": "thinner and thicker dipole layers between amorphous silica and largely crystalline hafnia", "design": {"dopant": "Ta", "codopant": null, "share": 50, "cations": 12}, "added_cations_1e14_per_cm2": {"Ta": 10.88}, "method": "Learned potentials made this structure. NEP89 quenched the two films, and PET-MAD relaxed them, and then, with every mass set to 25 u, melted the middle of the stack at 5000 K, held it at 3200 K for 4.5 ps, cooled it to 1400 K in 9 ps and then to 100 K, and relaxed it. r²SCAN at 500 eV (PAW, Γ point, dipole correction) then relaxed it for up to 12 steps, towards 0.12 eV/Å. Atoms tagged 0 stayed where the potentials put them, and those tagged 2 moved as one body. The undoped stacks' and crystalline oxides' values were calculated beforehand in the DFT code, with the same PAW files. A threshold shift is the vacuum step of a blank, which is the same stack with a layer of HfO₂, less this stack's. The blank's layer has as many cations as this one. What HSE06 adds to the blank is taken from a blank with eight. No cell was tested for whether bonds still join the silica to the hafnia.", "check_against_measurements": "At this dose the method failed its check. With La, Al and Y, mean shifts from the blank were 0.37 V off, where predicting no shift gives 0.29, though the three came out in the measured order. From the stack with no layer, which wasn't the check's zero, they were 0.20 V off. The measured values were interpolated or scaled from other doses, and the other elements and quantities are unchecked at this one. Measured with Ta alone, in other stacks: about +0.1 V from a cap of unknown dose (Sato et al., VLSI Symposium 2008).", "limits": "There is no silicon channel, gate metal or fixed charge, and the layer was put at the interface by hand. The potentials have no explicit long-range electrostatics. PET-MAD's energies favour large dipoles more than r²SCAN's do, so it probably exaggerates differences between layers. The slab's free faces can set its gap. The melt's height is fixed by an assumed volume for each oxide, which the added thickness mostly repeats.", "note": "This is one small glass. Its step scatters from glass to glass by 0.6 to 1.2 V, depending on the layer, so only the mean of many is a prediction. A state's shares are as the DFT code divides it among the atoms, and another division would give other shares.", "zero_of_the_shifts": "The blank only adds HfO₂ to HfO₂, which should shift nothing, yet its vacuum step lies 0.41 ± 0.05 V from that of the stack with no layer, for an unknown cause. So the zero of these shifts is unsure by about that much, and those from the blank were mostly more negative than the measured ones. This layer's mean shift is negative from the blank and positive from the stack with no layer, so the calculation doesn't show which way it moves a threshold.", "threshold_shift_of_all_cells_V": {"mean": -0.365, "standard_error": 0.061, "cells": 128, "mean_from_the_stack_with_no_layer": 0.045}, "r2SCAN": {"vacuum_step_hafnia_less_silica_eV": -2.584, "slab_gap_eV": 3.63, "highest_filled_state_shares": {"O": 0.96, "Si": 0.01, "Hf": 0.01, "Ta": 0.01}, "lowest_empty_state_shares": {"O": 0.35, "Si": 0.0, "Hf": 0.08, "Ta": 0.57}, "threshold_shift_V": 0.608, "largest_force_left_eV_per_angstrom": 0.116, "dopants": {"Ta": {"effective_coordination_number": 5.09, "oxygen_bond_angstrom": 1.945, "share_of_its_oxygens_on_Si": 0.13, "share_of_its_oxygens_on_Hf": 0.64}}, "Si_O_Si_bridges": 45, "oxygens_on_one_Si": 6, "O_O_bonds": 0}, "structure_from_the_learned_potentials": {"cell_angstrom": [10.5, 10.5, 32.0], "elements": "O O Si O Si O O O O O Si Si O O O O O O O Si O O Si O O O O O Si O O O O Si O Si O Si O O Si O O O Si O O O Si O Si Si Si Si Si O O O O O O O O O Si Si Si Si O Si O Si Hf O O O Hf Hf O O O O O O Hf Hf O O O O O O O O O O O O O O O Hf Hf O O Hf Hf O O Hf Hf O O O Hf O O Hf Hf Hf O Hf O O O O O Hf O O Hf Hf O Hf O O O O Hf Hf O O Hf Hf O O O O Ta Ta Ta Ta O O O O O Ta O O O O O O Ta O O O O O O O O O O O Ta Ta Ta Ta Ta Ta O O O O", "tags": "000100110111100000111011001101010000010101100100101111111100111110000000112212212121222121111221222222112111122221221122112121122211211112121112111111111111111111111111111111111111111111", "positions_angstrom": [[3.497, 2.172, 6.557], [4.709, 10.22, 8.884], [0.591, 2.062, 8.919], [7.448, 2.577, 9.514], [2.102, 1.363, 6.567], [1.678, 7.81, 5.459], [0.807, 2.056, 10.516], [2.888, 3.362, 11.412], [9.574, 1.588, 8.575], [5.241, 2.278, 13.436], [6.843, 3.965, 10.008], [9.061, 5.294, 11.925], [5.454, 3.796, 10.79], [1.025, 2.388, 5.901], [9.637, 4.157, 6.65], [4.038, 8.484, 6.111], [7.383, 0.137, 8.526], [5.687, 0.768, 6.717], [4.438, 4.779, 12.926], [4.105, 4.42, 11.389], [10.002, 5.973, 10.73], [10.448, 8.305, 9.192], [4.578, 1.014, 9.854], [7.882, 4.575, 11.08], [1.365, 6.654, 7.839], [8.922, 6.267, 8.27], [8.124, 7.733, 10.446], [2.28, 7.818, 10.119], [2.509, 8.99, 6.217], [4.022, 7.77, 13.766], [2.26, 10.498, 5.692], [3.128, 0.949, 10.505], [4.19, 7.248, 8.487], [8.236, 1.189, 9.394], [9.948, 6.637, 5.924], [6.011, 10.142, 7.858], [7.526, 5.428, 6.23], [3.792, 7.261, 10.076], [5.747, 3.474, 6.631], [4.572, 8.199, 11.124], [4.978, 2.168, 7.171], [8.493, 6.549, 12.775], [7.278, 0.719, 13.067], [4.911, 2.234, 8.814], [9.001, 5.64, 6.778], [6.501, 8.129, 12.704], [5.216, 6.1, 6.591], [1.629, 1.094, 8.115], [8.677, 0.259, 12.392], [0.963, 3.523, 8.278], [4.943, 8.541, 12.678], [9.395, 7.071, 9.626], [5.732, 0.937, 12.677], [2.17, 1.903, 11.397], [7.97, 7.908, 12.088], [3.753, 5.735, 10.559], [8.874, 9.157, 12.542], [9.919, 0.939, 13.116], [6.573, 4.87, 8.684], [2.074, 9.091, 7.769], [8.625, 0.586, 10.817], [5.662, 1.052, 11.053], [3.101, 3.213, 14.583], [2.226, 0.584, 15.576], [4.568, 3.623, 14.044], [6.244, 4.941, 7.077], [4.938, 7.596, 7.119], [1.471, 7.997, 8.765], [6.199, 8.6, 7.391], [1.042, 6.544, 6.24], [1.518, 5.007, 5.957], [0.704, 3.779, 6.676], [2.869, 4.175, 22.456], [10.336, 0.125, 20.855], [6.37, 6.573, 24.726], [9.87, 4.05, 24.536], [6.579, 3.842, 22.362], [8.12, 5.458, 25.018], [8.115, 9.337, 26.472], [8.088, 10.042, 22.761], [6.37, 4.048, 24.534], [8.467, 2.3, 15.416], [2.869, 6.572, 24.728], [1.112, 5.205, 22.868], [4.619, 5.458, 25.018], [1.118, 0.21, 25.004], [8.123, 6.898, 26.538], [8.191, 5.152, 22.938], [9.869, 1.329, 24.718], [8.349, 4.424, 19.182], [1.656, 7.825, 19.133], [1.272, 5.014, 19.091], [4.653, 5.243, 22.833], [4.617, 9.338, 26.476], [4.619, 6.897, 26.541], [4.721, 2.735, 22.451], [6.366, 9.301, 24.522], [4.618, 4.084, 26.487], [9.87, 6.575, 24.716], [4.617, 1.642, 26.533], [9.87, 9.304, 24.52], [6.37, 8.047, 26.109], [8.164, 6.443, 20.36], [6.392, 2.545, 20.583], [2.869, 9.298, 24.522], [10.448, 8.167, 17.748], [0.861, 6.584, 20.621], [1.14, 0.038, 22.939], [8.369, 2.756, 22.349], [1.118, 5.458, 25.017], [9.87, 8.046, 26.103], [1.12, 4.084, 26.489], [1.119, 1.641, 26.535], [2.817, 0.383, 21.059], [2.869, 8.047, 26.109], [2.868, 1.325, 24.717], [8.919, 2.193, 18.176], [8.672, 0.569, 16.786], [9.869, 2.791, 26.116], [6.369, 2.791, 26.114], [1.476, 2.69, 17.846], [2.885, 9.293, 22.446], [8.118, 4.084, 26.49], [9.85, 5.155, 21.017], [2.867, 4.048, 24.533], [7.313, 7.552, 18.882], [4.473, 5.296, 18.906], [4.617, 0.209, 25.002], [1.114, 6.897, 26.538], [6.369, 1.325, 24.72], [9.949, 9.311, 22.321], [2.942, 3.979, 19.061], [8.119, 1.642, 26.537], [4.864, 6.476, 21.013], [1.391, 8.1, 21.948], [4.609, 0.092, 22.886], [0.915, 2.651, 22.793], [1.118, 9.337, 26.475], [10.218, 3.807, 18.522], [8.119, 0.212, 25.003], [2.895, 5.578, 20.96], [5.174, 9.08, 17.456], [6.238, 9.281, 22.307], [2.869, 2.791, 26.112], [6.46, 5.177, 20.856], [4.289, 1.517, 16.487], [7.336, 9.728, 16.243], [1.643, 6.139, 14.62], [0.91, 0.242, 14.204], [7.218, 8.021, 17.081], [1.087, 1.447, 21.306], [9.7, 3.53, 14.939], [1.439, 8.955, 13.985], [5.695, 10.434, 20.674], [1.956, 1.198, 12.813], [6.206, 3.874, 17.692], [3.412, 3.979, 17.054], [4.966, 5.227, 16.936], [4.416, 8.026, 22.342], [9.464, 7.629, 21.446], [6.711, 7.584, 21.426], [9.865, 6.797, 19.122], [3.134, 10.154, 18.362], [0.728, 2.505, 15.076], [2.488, 7.608, 14.96], [5.309, 4.363, 15.272], [9.578, 4.301, 13.138], [9.915, 4.424, 16.557], [4.837, 10.129, 13.044], [2.701, 2.862, 20.852], [6.687, 1.118, 18.069], [0.038, 2.763, 20.417], [4.233, 7.806, 19.644], [6.264, 6.559, 16.436], [8.944, 7.5, 16.601], [9.495, 9.792, 18.116], [2.469, 2.368, 16.134], [4.854, 0.472, 17.852], [4.586, 1.405, 21.067], [9.82, 3.918, 22.444], [7.198, 2.896, 18.865], [3.298, 8.28, 18.122], [4.302, 1.895, 19.192], [10.108, 10.495, 15.571], [1.709, 8.359, 16.654], [3.686, 6.852, 16.677]]}, "structure_after_r2SCAN": {"cell_angstrom": [10.5, 10.5, 32.0], "elements": "O O Si O Si O O O O O Si Si O O O O O O O Si O O Si O O O O O Si O O O O Si O Si O Si O O Si O O O Si O O O Si O Si Si Si Si Si O O O O O O O O O Si Si Si Si O Si O Si Hf O O O Hf Hf O O O O O O Hf Hf O O O O O O O O O O O O O O O Hf Hf O O Hf Hf O O Hf Hf O O O Hf O O Hf Hf Hf O Hf O O O O O Hf O O Hf Hf O Hf O O O O Hf Hf O O Hf Hf O O O O Ta Ta Ta Ta O O O O O Ta O O O O O O Ta O O O O O O O O O O O Ta Ta Ta Ta Ta Ta O O O O", "tags": "000100110111100000111011001101010000010101100100101111111100111110000000112212212121222121111221222222112111122221221122112121122211211112121112111111111111111111111111111111111111111111", "positions_angstrom": [[3.497, 2.172, 6.557], [4.709, 10.22, 8.884], [0.591, 2.062, 8.919], [7.465, 2.578, 9.54], [2.102, 1.363, 6.567], [1.678, 7.81, 5.459], [0.83, 2.074, 10.514], [2.899, 3.448, 11.356], [9.574, 1.588, 8.575], [5.357, 2.349, 13.34], [6.866, 3.976, 9.997], [9.126, 5.322, 11.847], [5.464, 3.794, 10.745], [1.025, 2.388, 5.901], [9.637, 4.157, 6.65], [4.038, 8.484, 6.111], [7.383, 0.137, 8.526], [5.687, 0.768, 6.717], [4.54, 4.886, 12.804], [4.133, 4.479, 11.305], [10.056, 5.993, 10.667], [10.448, 8.305, 9.192], [4.607, 1.015, 9.849], [7.903, 4.609, 11.064], [1.365, 6.654, 7.839], [8.922, 6.267, 8.27], [8.142, 7.729, 10.426], [2.291, 7.872, 10.124], [2.509, 8.99, 6.217], [4.092, 7.763, 13.605], [2.26, 10.498, 5.692], [3.177, 0.988, 10.542], [4.19, 7.248, 8.487], [8.236, 1.189, 9.394], [9.948, 6.637, 5.924], [6.011, 10.142, 7.858], [7.526, 5.428, 6.23], [3.803, 7.323, 10.055], [5.747, 3.474, 6.631], [4.645, 8.28, 11.04], [4.978, 2.168, 7.171], [8.565, 6.55, 12.746], [7.361, 0.742, 13.044], [4.911, 2.234, 8.814], [9.001, 5.64, 6.778], [6.567, 8.144, 12.661], [5.216, 6.1, 6.591], [1.629, 1.094, 8.115], [8.757, 0.252, 12.384], [0.963, 3.523, 8.278], [5.03, 8.592, 12.586], [9.407, 7.082, 9.593], [5.823, 0.968, 12.635], [2.209, 1.984, 11.365], [8.034, 7.909, 12.06], [3.764, 5.796, 10.512], [8.942, 9.149, 12.525], [9.986, 0.888, 13.189], [6.573, 4.87, 8.684], [2.074, 9.091, 7.769], [8.695, 0.59, 10.812], [5.731, 1.027, 11.014], [3.257, 3.396, 14.435], [2.427, 0.82, 15.517], [4.747, 3.741, 13.909], [6.244, 4.941, 7.077], [4.938, 7.596, 7.119], [1.471, 7.997, 8.765], [6.199, 8.6, 7.391], [1.042, 6.544, 6.24], [1.518, 5.007, 5.957], [0.704, 3.779, 6.676], [3.207, 4.655, 22.125], [10.709, 0.642, 20.503], [6.73, 7.09, 24.375], [10.23, 4.567, 24.185], [6.93, 4.332, 22.053], [8.48, 5.975, 24.667], [8.476, 9.854, 26.121], [8.45, 10.537, 22.401], [6.73, 4.566, 24.183], [8.685, 2.562, 15.335], [3.23, 7.09, 24.376], [1.428, 5.686, 22.531], [4.979, 5.976, 24.667], [1.478, 0.727, 24.653], [8.483, 7.415, 26.187], [8.554, 5.684, 22.557], [10.229, 1.847, 24.367], [8.58, 4.873, 18.982], [1.784, 8.449, 18.868], [1.634, 5.54, 18.771], [4.985, 5.761, 22.517], [4.977, 9.855, 26.125], [4.98, 7.414, 26.19], [5.022, 3.256, 22.119], [6.727, 9.818, 24.171], [4.978, 4.601, 26.136], [10.23, 7.093, 24.365], [4.977, 2.159, 26.182], [10.23, 9.821, 24.169], [6.73, 8.565, 25.758], [8.469, 6.888, 20.024], [6.738, 2.972, 20.347], [3.23, 9.816, 24.171], [10.59, 8.68, 17.43], [1.177, 7.101, 20.265], [1.49, 0.546, 22.59], [8.702, 3.257, 22.123], [1.478, 5.975, 24.666], [10.23, 8.563, 25.752], [1.48, 4.601, 26.138], [1.479, 2.159, 26.184], [3.165, 0.851, 20.743], [3.23, 8.564, 25.758], [3.229, 1.842, 24.366], [9.25, 2.642, 18.043], [8.859, 0.913, 16.74], [10.23, 3.309, 25.765], [6.729, 3.308, 25.763], [1.733, 3.112, 17.736], [3.233, 9.766, 22.099], [8.478, 4.601, 26.139], [10.204, 5.656, 20.644], [3.228, 4.566, 24.182], [7.456, 7.795, 18.519], [4.823, 5.645, 18.593], [4.978, 0.726, 24.651], [1.475, 7.414, 26.187], [6.729, 1.842, 24.369], [10.298, 9.807, 21.935], [3.236, 4.406, 18.762], [8.479, 2.159, 26.186], [5.184, 6.958, 20.717], [1.727, 8.583, 21.671], [4.979, 0.61, 22.536], [1.314, 3.129, 22.537], [1.478, 9.854, 26.124], [10.479, 4.412, 18.366], [8.479, 0.729, 24.652], [3.223, 6.045, 20.66], [5.351, 9.395, 17.155], [6.604, 9.782, 21.94], [3.229, 3.308, 25.761], [6.755, 5.653, 20.567], [4.566, 1.824, 16.232], [7.502, 10.147, 16.05], [1.69, 6.23, 14.601], [1.072, 0.356, 14.205], [7.398, 8.365, 16.748], [1.462, 1.93, 21.037], [9.912, 3.792, 14.849], [1.585, 9.103, 13.875], [6.017, 10.878, 20.3], [2.014, 1.349, 12.82], [6.588, 4.279, 17.361], [3.696, 4.292, 16.791], [5.268, 5.532, 16.64], [4.785, 8.539, 22.019], [9.832, 8.165, 20.982], [7.056, 8.091, 21.067], [10.12, 7.126, 18.686], [3.433, 10.591, 18.107], [0.896, 2.718, 15.057], [2.614, 7.682, 14.821], [5.573, 4.534, 15.04], [9.767, 4.346, 12.992], [10.104, 4.801, 16.401], [4.927, 10.162, 13.032], [3.012, 3.312, 20.544], [6.998, 1.524, 17.848], [0.316, 3.325, 20.301], [4.35, 8.17, 19.355], [6.447, 6.927, 16.012], [9.132, 7.916, 16.272], [9.458, 10.087, 18.122], [2.665, 2.624, 16.02], [5.174, 0.81, 17.584], [4.942, 1.883, 20.753], [10.198, 4.386, 22.078], [7.517, 3.308, 18.606], [3.49, 8.704, 17.811], [4.637, 2.317, 18.887], [10.396, 10.563, 15.745], [1.942, 8.68, 16.429], [3.868, 7.141, 16.459]]}, "run_times": ["melt and quench of 2 cells with the learned potential PET-MAD, 64 runs (186 atoms): 2,757 to 5,511 s each on 4 vCPUs (AMD EPYC, Intel Xeon).", "r²SCAN relaxation, 128 runs (186 atoms): 140 to 1,916 s each on 16 vCPUs (AMD EPYC, Intel Xeon).", "HSE06 single point, 4 runs (186 atoms): 699 to 1,373 s each on 16 vCPUs (AMD EPYC, Intel Xeon)."]}